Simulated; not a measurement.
{"formula": "Cs2TlAgBr6", "space_group": "Fm-3m", "property": "each d shell's own U and V, and the gap and moments with them", "method": {"name": "linear response for U and V, starting from the crystal as relaxed in r²SCAN+rVV10", "program": "dft", "settings": {"element": "Ag"}, "run_in": "PBEsol+U+V", "as_run": ["Linear response in the DFT code, in PBEsol, gives this crystal no U. Ag has a full d shell, with every orbital at least 97% filled, and a full shell barely responds to a shift of its levels, so that a U from it would mean nothing."], "in_general": "U, the repulsion within a d shell, and V, that with the ligands' p shells, come from their occupations' response to shifted levels, self-consistently in PBEsol, on the ground state's structure and magnetic order. A U belongs to its functional and orbitals, here the 2+ ions'. Gaps missed measured ones by 0.7 eV on average. A 3d oxide's valence top can be falsely O p, as in LiCoO₂. The DFT code calculates the states, their responses and each U and V. Our own scripts take means, gaps and orbitals' shares from its outputs, and the middle of any V that it gives only as a range."}, "structure": {"cell": {"a": 11.046}, "sites": [["Cs", "8c", 0.25, 0.25, 0.25], ["Tl", "4a", 0, 0, 0], ["Ag", "4b", 0.5, 0.5, 0.5], ["Br", "24e", 0.2521, 0, 0]], "relaxed_in": "r²SCAN+rVV10", "starting_structure": "a calculated one from the Materials Project"}, "values": {"mean_U_by_linear_response_in_eV": null, "mean_V_to_the_ligands_by_linear_response_in_eV": null, "band_gap_by_PBEsol+U+V_in_eV": null, "largest_moment_of_an_atom_by_PBEsol+U+V_in_μB": null, "d_share_of_the_valence-band_top_by_PBEsol+U+V_in_%": null}, "notes_on_the_results": {"notes": ["Linear response in the DFT code, in PBEsol, gives this crystal no U. Ag has a full d shell, with every orbital at least 97% filled, and a full shell barely responds to a shift of its levels, so that a U from it would mean nothing."]}, "run_times": {"this_calculation": ["PBEsol+U+V ground state (10 atoms, 3×3×3 k-mesh): 3 s on 16 vCPUs (AMD EPYC)."]}}